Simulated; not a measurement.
{"formula": "Ba2CuMgFe2F14", "space_group": "C2/c", "property": "electric field gradients and quadrupole couplings", "method": {"name": "r²SCAN+U (U = 3 eV on Cu and 2.5 eV on Fe)", "program": "dft", "known_error": "In our tests on 74 crystals, none a known magnet or with a U, 83 quadrupole couplings lay typically 10% from the measured ones, but small ones can be far off, and in four salts with nearly degenerate d orbitals Fe's Mössbauer splittings were mostly 1.6 to 3 times too large."}, "notes": ["The gradients are for atoms at rest. Vzz is the tensor's principal value of largest size. A coupling is the size of eQVzz/h, for the isotope's tabulated quadrupole moment Q (Stone, IAEA, INDC(NDS)-0833, 2021). A site's number counts its element's sites in the structure's order.", "The gradients are those of the magnetic state, whose order, uneven filling of the orbitals or slight distortion can give a site a gradient or an asymmetry that the structure's symmetry forbids. Where it makes a site's atoms differ, the largest is given. An NQR line leaves out the hyperfine field of that order, which would split it.", "The remaining notes are on the crystal's structure and ground state.", "In our tests on five chlorides and bromides, the gap in r²SCAN with a U was up to 1.5 eV too narrow. We have tested no fluoride, whose gap may be several eV too narrow.", "r²SCAN+U can choose the wrong magnetic order, or give one to a crystal that really has none.", "Where Cu is beyond divalent, the gap and the moments can be false: r²SCAN with a U gave both to LaCuO₃, whose films are paramagnetic metals (Wang et al., arXiv:2504.07369, 2025)."], "caution": "Some of these results are doubtful; see the notes after them.", "structure": {"cell": {"a": 13.926, "b": 5.197, "c": 14.483, "beta": 91.28}, "sites": [["Ba", "8f", 0.1866, 0.4296, 0.1205], ["Cu", "4a", 0, 0, 0], ["Mg", "4e", 0, 0.9453, 0.25], ["Fe", "8f", 0.1168, 0.4845, 0.3728], ["F", "8f", 0.0062, 0.382, 0.6636], ["F", "8f", 0.0484, 0.07, 0.1216], ["F", "8f", 0.0773, 0.3113, 0.4856], ["F", "8f", 0.1086, 0.1936, 0.2889], ["F", "8f", 0.1353, 0.2123, 0.9533], ["F", "8f", 0.1684, 0.3021, 0.7749], ["F", "8f", 0.2471, 0.4063, 0.408]], "relaxed_in": "r²SCAN+U (U = 3 eV on Cu and 2.5 eV on Fe)", "starting_structure": "a calculated one from the Materials Project"}, "values": {"sites": {"Ba": {"Vzz_1e21_V_per_m2": -4.65, "asymmetry": 0.56, "isotope": "137Ba", "quadrupole_coupling_size_MHz": 26.5, "highest_NQR_line_MHz": 13.9}, "Cu": {"Vzz_1e21_V_per_m2": -23.0, "asymmetry": 0.48, "Vzz_axis": "at 88° to its shortest bond (to F)", "isotope": "63Cu", "quadrupole_coupling_size_MHz": 122, "highest_NQR_line_MHz": 63.5}, "Mg": {"Vzz_1e21_V_per_m2": 1.25, "asymmetry": 0.31, "isotope": "25Mg", "quadrupole_coupling_size_MHz": 6.04, "highest_NQR_line_MHz": 1.78}, "Fe": {"Vzz_1e21_V_per_m2": -2.81, "asymmetry": 0.42}, "F1": {"Vzz_1e21_V_per_m2": -6.38, "asymmetry": 0.97}, "F2": {"Vzz_1e21_V_per_m2": 9.21, "asymmetry": 0.45}, "F3": {"Vzz_1e21_V_per_m2": 9.0, "asymmetry": 0.59}, "F4": {"Vzz_1e21_V_per_m2": 6.78, "asymmetry": 0.24}, "F5": {"Vzz_1e21_V_per_m2": 4.75, "asymmetry": 0.53}, "F6": {"Vzz_1e21_V_per_m2": 5.33, "asymmetry": 0.08}, "F7": {"Vzz_1e21_V_per_m2": 5.54, "asymmetry": 0.37}}}, "ground_state": {"method": "r²SCAN+U", "program": "dft", "energy_above_hull_meV_per_atom": 22, "magnetic_order": "ferrimagnetic", "kind_of_order_is_decided_in_this_method": false}, "notes_on_the_results": {"notes": ["By Löwdin's projections, Cu's d orbitals hold 9.15 electrons, and dxy + dx²−y² − (dxz + dyz)/2 − dz² is −0.76, with z along the axis of Vzz. These counts move charge from anions to cations, so they compare only between sites with like neighbours, and to about 0.03 electron. A positive imbalance makes Vzz more positive, but uneven p orbitals, which aren't counted, often outweigh it.", "Where the asymmetry is near 1, Vzz's sign and axis say little.", "The remaining notes are on the crystal's structure and ground state.", "The magnetic order is undecided, since the lowest states are too close to rank with confidence.", "The electrons with a U may settle in several states, and this is the lowest that a search found in this cell."]}, "run_times": {"this_property": ["r²SCAN+U single point with electric field gradients (40 atoms, 80 k-points, spin-polarised): 2.1 min on 16 vCPUs (AMD EPYC).", "r²SCAN+U single point (40 atoms, 80 k-points, spin-polarised): 74 s on 16 vCPUs (AMD EPYC).", "Together these used 53 vCPU-minutes."]}}